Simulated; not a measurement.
{"material": "amorphous As₃₈Ge₃₂Te₃₀", "family": "selector and phase-change alloys", "design": {"base": "As", "second": "Ge", "second_percent": 32, "third": "Te", "third_percent": 30, "fourth": null, "fourth_percent": 0}, "nominal_atomic_percent": {"As": 38.0, "Ge": 32.0, "Te": 30.0}, "method": "One cell of this glass, which learned potentials quenched from the melt and DFT then relaxed. One cell's values scatter about the glass's. The melts were cooled under a load, which was chosen to bring six trial glasses near their measured densities. So fast a quench leaves more disorder than a real glass has, and the composition may really crystallise or unmix. VASP then calculated the cells in r²SCAN+rVV10 at one k-point, without spin. A learned potential proposes how the ions follow a strain or a field, and directions in which it slides are pinned. That can leave one cell's modulus a fifth too high. The moduli are Voigt's averages, an upper bound. Neighbours are counted within 0.4 Å of the sum of their covalent radii but not across four-membered rings, and their means are over the atoms. The mean bond length averages each kind of bond's median. The formation energy is from the elements' crystals and molecules, with no correction. The electrons' responses are plain r²SCAN's. The spectrum is of independent electrons on a finer mesh, with the empty bands raised by HSE06's shift. Tauc's line is fitted where α is 100,000 to 400,000 per cm. The index is at 1550 nm, from that spectrum alone. The index leaves out the defects' absorption, below the Tauc gap or under 0.25 eV in r²SCAN. A nearly gapless cell's index can be a fifth from the others'.", "check_against_measurements": {"summary": "Against measurements on chalcogenide films and glasses, this method's mean error, and its root-mean-square error in a change, were: density 3% low and 4% (32 cases, and 1 with no value); Young's modulus 14% low and 20% (32 cases); index 7% high and 11% (18 cases); dielectric constant κ 4% high and 24% (8 cases, and 2 with no value); Tauc gap 22% low and 29% (27 cases). Over amorphous materials of all sorts, they were 1% high and 2% for 50 bond lengths, and 1% high and 13% for 53 coordination numbers. Between like materials the Tauc gap did no better than predicting no change. There were too few cases to judge dielectric constant κ. No formation energy or thermal conductivity was compared.", "properties": {"density": {"bar": "met", "least_change_taken_as_resolved": "10%"}, "Young's modulus": {"bar": "missed, with an error in a change of 20%, against a bar of 13% and 44% for predicting no change", "least_change_taken_as_resolved": "22%"}, "refractive index": {"bar": "missed, with an error in a change of 11%, against a bar of 3.5% and 22% for predicting no change", "least_change_taken_as_resolved": "13%"}, "mean bond length": {"bar": "missed, with an error in a change of 2.7% among films, against a bar of 2% and 22% for predicting no change", "least_change_taken_as_resolved": "4%"}, "mean coordination number": {"bar": "missed, with an error in a change of 13% (15% among films), against a bar of 10% and 69% for predicting no change", "least_change_taken_as_resolved": "17%"}}, "failed": {"Tauc gap, between like materials": "an error in a change of 29%, against a bar of 9% and 24% for predicting no change"}}, "atoms_in_the_cell": {"As": 38, "Ge": 32, "Te": 30}, "density_g_per_cm3": 5.123, "youngs_modulus_gpa": 29.23, "mean_coordination": 3.02, "mean_bond_length_angstrom": 2.569, "formation_energy_ev_per_atom": 0.097, "static_dielectric_constant": 18.305, "refractive_index": 4.053, "tauc_gap_ev": 0.739, "bulk_modulus_gpa": 20.313, "shear_modulus_gpa": 11.598, "electronic_dielectric_constant": 14.167, "hse06_gap_between_levels_at_gamma_ev": 0.56, "failures": [], "structure_from_the_learned_potential": {"cubic_cell_side_angstrom": 14.257, "positions_angstrom": {"As": [[4.148, 13.099, 1.81], [3.396, 6.977, 11.684], [12.371, 3.151, 0.488], [8.664, 8.88, 0.907], [12.003, 3.898, 10.843], [5.558, 0.606, 2.928], [9.655, 3.547, 11.446], [7.583, 10.315, 10.136], [11.327, 14.041, 2.528], [9.456, 13.722, 7.074], [3.512, 13.198, 12.74], [13.94, 9.991, 6.191], [6.098, 9.034, 11.611], [11.554, 11.206, 0.811], [5.907, 10.665, 3.273], [8.624, 1.587, 4.392], [1.686, 5.714, 10.299], [0.081, 6.246, 4.573], [5.842, 7.241, 8.692], [3.59, 11.503, 3.627], [7.986, 0.433, 2.301], [9.317, 8.833, 12.787], [4.708, 5.086, 9.065], [12.924, 13.77, 13.231], [14.061, 1.385, 12.056], [1.678, 7.384, 8.437], [10.542, 14.019, 9.272], [4.234, 8.591, 10.029], [7.059, 6.877, 10.845], [13.82, 6.876, 11.272], [8.032, 9.891, 6.387], [2.273, 2.278, 0.596], [11.094, 1.509, 4.249], [12.184, 6.928, 0.737], [5.84, 0.007, 6.001], [5.243, 5.303, 11.49], [0.204, 8.77, 9.837], [5.368, 11.145, 0.886]], "Ge": [[1.944, 9.174, 13.936], [4.314, 4.743, 4.372], [10.543, 6.684, 13.122], [4.92, 7.465, 1.021], [10.227, 2.471, 13.632], [11.405, 6.295, 10.733], [2.565, 7.391, 1.898], [11.035, 8.893, 1.58], [7.963, 3.72, 3.247], [4.71, 2.125, 1.125], [13.74, 12.434, 6.934], [2.035, 10.918, 10.384], [4.571, 1.775, 7.168], [9.076, 11.276, 1.126], [12.776, 9.003, 8.077], [8.276, 3.209, 0.693], [9.967, 11.323, 6.81], [9.174, 1.755, 9.817], [6.237, 3.59, 7.755], [11.813, 10.704, 5.186], [11.97, 3.737, 8.37], [7.138, 13.412, 7.892], [13.016, 0.835, 1.044], [0.287, 0.514, 9.784], [2.162, 1.039, 12.753], [3.968, 12.637, 5.777], [14.125, 7.726, 13.633], [8.692, 8.536, 8.592], [6.601, 10.995, 8.022], [0.064, 6.086, 7.036], [11.762, 3.461, 2.89], [2.73, 1.025, 9.025]], "Te": [[6.365, 2.213, 13.393], [1.123, 0.478, 2.12], [10.814, 10.344, 9.143], [3.851, 13.039, 10.096], [0.961, 9.443, 2.186], [10.618, 8.7, 4.119], [1.343, 11.672, 13.01], [13.072, 12.475, 3.722], [8.592, 12.37, 3.48], [1.29, 5.694, 0.353], [14.006, 12.213, 9.706], [12.508, 1.07, 8.089], [3.075, 2.619, 5.131], [8.233, 5.713, 14.064], [6.875, 0.552, 10.118], [8.929, 3.412, 7.765], [0.39, 3.718, 8.006], [11.423, 10.435, 12.586], [5.066, 4.744, 1.844], [6.546, 5.175, 5.636], [10.085, 5.288, 3.533], [10.34, 14.194, 12.978], [2.716, 6.877, 4.56], [7.319, 12.424, 13.864], [11.795, 6.646, 7.461], [1.707, 13.851, 6.294], [4.13, 10.507, 7.279], [3.307, 2.631, 11.109], [14.15, 3.714, 3.989], [5.919, 8.017, 3.441]]}}, "structure_relaxed_by_dft": {"cubic_cell_side_angstrom": 14.289, "positions_angstrom": {"As": [[4.168, 13.09, 1.842], [3.252, 7.043, 11.794], [12.475, 3.168, 0.418], [8.665, 8.923, 0.773], [12.037, 3.924, 10.835], [5.569, 0.607, 2.937], [9.702, 3.582, 11.51], [7.633, 10.257, 10.297], [11.336, 14.069, 2.493], [9.488, 13.768, 7.116], [3.512, 13.171, 12.775], [13.911, 9.99, 6.071], [6.106, 9.046, 11.842], [11.577, 11.229, 0.742], [5.999, 10.638, 3.297], [8.688, 1.688, 4.321], [1.596, 5.754, 10.364], [0.052, 6.353, 4.552], [5.893, 7.321, 8.889], [3.651, 11.518, 3.691], [7.994, 0.448, 2.287], [9.405, 8.787, 12.731], [4.671, 5.201, 9.214], [12.967, 13.768, 13.177], [14.149, 1.362, 12.011], [1.682, 7.361, 8.452], [10.612, 14.048, 9.323], [4.26, 8.685, 10.225], [6.995, 6.846, 11.103], [13.797, 6.928, 11.26], [7.966, 9.878, 6.516], [2.344, 2.254, 0.551], [11.167, 1.532, 4.205], [12.287, 6.979, 0.733], [5.867, 0.072, 6.134], [5.082, 5.343, 11.666], [0.196, 8.787, 9.802], [5.358, 11.123, 0.904]], "Ge": [[2.015, 9.233, 13.795], [4.17, 4.751, 4.632], [10.625, 6.626, 13.169], [5.131, 7.213, 1.1], [10.295, 2.505, 13.682], [11.368, 6.331, 10.702], [2.671, 7.47, 1.857], [11.025, 8.915, 1.523], [7.916, 3.867, 3.271], [4.794, 2.026, 1.049], [13.741, 12.414, 6.833], [2.161, 10.864, 10.083], [4.573, 1.77, 7.337], [9.083, 11.332, 1.016], [12.814, 8.976, 8.009], [8.367, 3.263, 0.767], [9.923, 11.347, 6.827], [9.223, 1.741, 9.936], [6.153, 3.663, 7.953], [11.73, 10.742, 5.138], [11.918, 3.717, 8.354], [7.19, 13.458, 8.009], [13.058, 0.815, 0.978], [0.297, 0.418, 9.775], [2.202, 1.005, 12.746], [4.054, 12.657, 5.844], [14.174, 7.81, 13.588], [8.66, 8.501, 8.649], [6.625, 11.039, 8.203], [0.038, 6.065, 7.013], [11.86, 3.467, 2.812], [2.76, 0.859, 9.045]], "Te": [[6.439, 2.38, 13.404], [1.119, 0.523, 2.123], [10.864, 10.324, 9.093], [3.993, 12.969, 10.173], [1.168, 9.596, 2.065], [10.341, 8.889, 4.026], [1.351, 11.654, 12.777], [13.083, 12.446, 3.642], [8.641, 12.414, 3.401], [1.395, 5.799, 0.227], [14.055, 12.176, 9.593], [12.584, 1.077, 8.105], [2.964, 2.602, 5.414], [8.288, 5.773, 14.169], [6.971, 0.465, 10.292], [8.806, 3.37, 7.879], [0.286, 3.675, 7.922], [11.472, 10.454, 12.565], [4.517, 4.632, 2.011], [6.312, 5.371, 5.931], [10.17, 5.279, 3.462], [10.398, 14.269, 12.965], [2.647, 6.975, 4.586], [7.248, 12.402, 13.818], [11.785, 6.683, 7.327], [1.709, 13.787, 6.2], [4.122, 10.554, 7.441], [3.333, 2.545, 11.015], [0.041, 3.857, 3.765], [6.118, 7.981, 3.469]]}}, "run_times": ["melt and quench on a learned NEP in LAMMPS, and an anneal on PET-MAD-S 1.6, 6 runs (100 atoms): 740 to 956 s each on 4 vCPUs (AMD EPYC, Intel Xeon).", "r²SCAN+rVV10 relaxation in VASP, 6 runs (100 atoms): 595 to 1,303 s each on 16 vCPUs (AMD EPYC, Intel Xeon).", "r²SCAN response to a field in VASP, with no result, 2 runs: 50 to 3,331 s each on 16 vCPUs (AMD EPYC, Intel Xeon).", "r²SCAN+rVV10 elastic constants in VASP, 6 runs (100 atoms): 600 to 1,079 s each on 16 vCPUs (AMD EPYC, Intel Xeon).", "HSE06 levels in VASP, 4 runs (100 atoms): 143 to 204 s each on 16 vCPUs (AMD EPYC, Intel Xeon).", "r²SCAN optical spectrum in VASP, 4 runs (100 atoms): 357 to 534 s each on 16 vCPUs (AMD EPYC, Intel Xeon).", "r²SCAN response to a field in VASP, 2 runs (100 atoms): 1,459 to 2,982 s each on 16 vCPUs (AMD EPYC, Intel Xeon).", "r²SCAN+rVV10 force constants in VASP, 2 runs (100 atoms): 435 to 467 s each on 16 vCPUs (AMD EPYC)."]}